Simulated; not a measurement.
{"material": "amorphous SiO₂/largely crystalline HfO₂ with an oxide layer of 75% Nd and 25% Mo", "family": "dipole layers between amorphous silica and largely crystalline hafnia", "design": {"dopant": "Nd", "codopant": "Mo", "share": 25}, "added_cations_1e14_per_cm2": {"Mo": 1.81, "Nd": 5.44}, "method": "Learned potentials made this structure. NEP89 quenched the two films, and PET-MAD relaxed them, and then, with every mass set to 25 u, melted the middle of the stack at 5000 K, held it at 3200 K for 4.5 ps, cooled it to 1400 K in 9 ps and then to 100 K, and relaxed it. r²SCAN in our DFT code at 500 eV (PAW, Γ point, dipole correction) then relaxed it for up to 12 steps, towards 0.12 eV/Å. Atoms tagged 0 stayed where the potentials put them, and those tagged 2 moved as one body. The undoped stacks' and crystalline oxides' values were calculated beforehand in our DFT code, with the same PAW files. A threshold shift is the vacuum step of a blank, which is the same stack with a layer of HfO₂, less this stack's. The learned potential is poor for open 4f shells, so it melted La in place of Nd, and only the DFT relaxation tells the two apart. There Nd is trivalent, with its 4f electrons held in the core, so their levels are left out of the gap.", "check_against_measurements": "This method missed its check: for six elements, differences between mean shifts were 0.32 V off, where 0.25 was allowed and predicting no change gives 0.44. That supports a large change's direction, and not its size. The other quantities are unchecked. No measured shift was compared for Mo. No measured shift was compared for Nd.", "limits": "There is no silicon channel, gate metal or fixed charge, and the layer was put at the interface by hand. The potentials have no explicit long-range electrostatics. PET-MAD's energies favour large dipoles more than r²SCAN's do, so it probably exaggerates differences between layers. The slab's free faces can set its gap. The melt's height is fixed by an assumed volume for each oxide, which the added thickness mostly repeats.", "note": "This is one small glass. Its step scatters from glass to glass by 0.6 to 1.2 V, depending on the layer, so only the mean of many is a prediction. A state's shares are as our DFT code divides it among the atoms, and another division would give other shares.", "caution": "Some of these results are doubtful; see the notes after them.", "zero_of_the_shifts": "The blank only adds HfO₂ to HfO₂, which should shift nothing, yet its vacuum step lies 0.26 ± 0.05 V from that of the stack with no layer, for an unknown cause. So the zero of these shifts is unsure by about that much, and those from the blank were mostly more negative than the measured ones.", "threshold_shift_of_all_cells_V": {"mean": -0.444, "standard_error": 0.076, "cells": 126, "mean_from_the_stack_with_no_layer": -0.181}, "r2SCAN": {"vacuum_step_hafnia_less_silica_eV": -0.866, "slab_gap_eV": 3.0, "highest_filled_state_shares": {"Si": 0.0, "O": 0.95, "Hf": 0.05, "Nd": 0.0, "Mo": 0.0}, "lowest_empty_state_shares": {"Si": 0.0, "O": 0.4, "Hf": 0.03, "Nd": 0.02, "Mo": 0.55}, "threshold_shift_V": -1.051, "largest_force_left_eV_per_angstrom": 0.379, "dopants": {"Mo": {"effective_coordination_number": 3.97, "oxygen_bond_angstrom": 1.774, "share_of_its_oxygens_on_Si": 0.0, "share_of_its_oxygens_on_Hf": 0.5}, "Nd": {"effective_coordination_number": 5.2, "oxygen_bond_angstrom": 2.394, "share_of_its_oxygens_on_Si": 0.23, "share_of_its_oxygens_on_Hf": 0.7}}, "Si_O_Si_bridges": 43, "oxygens_on_one_Si": 10, "O_O_bonds": 0}, "structure_from_the_learned_potentials": {"cell_angstrom": [10.5, 10.5, 30.0], "elements": "Si Si O O Si O Si O O O O O Si O O O Si O O O O Si O O Si O O O O O Si O O O O O O Si O O Si O O O Si O O O O O O Si O Si O O O Si O Si Si O Si Si Si Si Si O Si O Si O O O O Hf O Hf O O Hf O O Hf Hf Hf O Hf Hf O Hf O O O O O O O O Hf Hf O O O Hf Hf O Hf O O O O O Hf O O Hf Hf O O O Hf O O O O O Hf O O O Hf Hf O O O O Hf Hf Hf O O O O O O Nd O Nd Nd O O O O O O O Mo O O O Nd O Nd O Nd Mo", "tags": "11101100101010010100111100111001100011101110011100100000011110100000011022212222111112112111122221212221221222112112221111211121112221221121212111111111111111111111111", "positions_angstrom": [[8.36, 8.121, 11.208], [9.461, 3.455, 11.573], [9.48, 7.649, 10.122], [8.092, 8.083, 7.85], [0.103, 2.4, 9.101], [5.523, 10.044, 16.477], [3.524, 4.917, 7.876], [3.116, 3.634, 6.931], [1.983, 9.774, 10.771], [4.098, 6.416, 5.384], [4.123, 3.256, 11.452], [0.769, 2.7, 5.955], [1.876, 9.328, 12.384], [2.774, 8.664, 6.354], [2.64, 6.227, 7.517], [7.675, 1.465, 9.73], [5.498, 5.743, 6.016], [0.036, 3.426, 10.343], [1.29, 6.825, 5.428], [4.812, 10.078, 5.948], [4.119, 8.35, 10.338], [4.372, 4.678, 10.701], [2.553, 7.818, 12.402], [4.216, 0.434, 10.918], [6.309, 0.128, 6.142], [5.06, 5.32, 7.522], [7.228, 5.682, 16.088], [4.182, 5.936, 11.702], [3.358, 4.686, 9.451], [6.863, 2.955, 7.585], [2.055, 2.389, 6.911], [5.304, 2.15, 9.488], [0.377, 9.242, 12.98], [10.346, 6.828, 7.769], [1.585, 2.335, 8.469], [8.13, 5.674, 8.863], [9.897, 2.532, 15.587], [8.83, 0.773, 10.592], [7.775, 1.641, 14.132], [6.619, 6.899, 5.96], [8.761, 1.451, 15.434], [10.133, 0.907, 9.606], [7.165, 6.983, 10.897], [3.594, 10.123, 8.383], [2.75, 7.057, 6.123], [8.499, 7.802, 12.779], [5.885, 4.814, 10.146], [5.98, 1.696, 12.277], [6.418, 1.572, 5.383], [9.166, 7.465, 5.528], [9.383, 10.381, 15.578], [3.431, 10.082, 6.776], [10.021, 4.987, 6.018], [7.791, 7.989, 6.243], [2.642, 0.963, 6.413], [6.151, 4.342, 5.409], [6.517, 0.387, 7.727], [6.385, 2.475, 13.725], [8.193, 4.408, 11.158], [3.439, 9.807, 10.005], [4.913, 1.887, 11.045], [9.66, 3.036, 7.938], [7.345, 5.446, 10.266], [9.029, 7.041, 8.689], [10.364, 6.546, 6.158], [6.956, 3.012, 5.952], [6.589, 1.735, 8.612], [8.534, 3.008, 5.556], [9.867, 3.431, 6.363], [10.077, 4.123, 12.857], [4.046, 7.568, 11.792], [7.341, 9.453, 5.69], [5.995, 7.342, 24.611], [8.387, 9.091, 22.604], [3.187, 0.341, 24.559], [10.315, 3.871, 18.336], [5.666, 2.092, 22.8], [9.804, 0.338, 23.089], [5.994, 0.342, 24.611], [3.138, 9.092, 22.602], [9.447, 8.734, 14.286], [9.732, 0.214, 20.96], [9.62, 3.859, 20.971], [8.817, 2.036, 20.373], [5.697, 7.214, 19.188], [7.139, 9.091, 24.189], [2.745, 9.042, 16.891], [5.629, 2.012, 20.46], [4.553, 7.342, 23.084], [5.245, 1.975, 14.767], [3.423, 9.184, 20.481], [9.178, 5.694, 19.011], [4.43, 0.433, 21.05], [5.666, 5.591, 22.799], [3.137, 2.093, 22.602], [0.745, 0.338, 24.615], [3.137, 5.595, 22.602], [4.028, 6.66, 17.968], [8.435, 3.842, 24.563], [7.879, 5.248, 20.504], [1.891, 5.589, 24.189], [5.994, 3.843, 24.613], [0.416, 9.09, 22.801], [8.744, 9.841, 18.562], [7.14, 5.591, 24.19], [1.89, 2.089, 24.189], [1.734, 8.39, 19.776], [7.14, 2.09, 24.19], [0.745, 3.84, 24.617], [3.186, 3.841, 24.558], [7.214, 0.599, 20.457], [3.106, 1.2, 16.337], [8.387, 2.092, 22.605], [0.478, 6.822, 19.589], [7.512, 8.676, 15.115], [3.187, 7.342, 24.56], [9.803, 7.339, 23.09], [4.554, 3.842, 23.085], [2.63, 0.358, 19.185], [1.208, 4.898, 19.442], [7.223, 7.435, 20.513], [8.752, 6.632, 17.028], [0.415, 5.589, 22.803], [10.389, 7.724, 17.932], [2.552, 3.484, 14.472], [9.751, 7.568, 20.941], [0.414, 2.09, 22.804], [4.189, 0.226, 17.814], [4.451, 7.481, 20.866], [4.309, 3.47, 20.887], [0.747, 7.339, 24.614], [1.892, 9.088, 24.188], [9.803, 3.839, 23.09], [6.42, 5.334, 19.074], [8.436, 7.342, 24.564], [8.436, 0.34, 24.562], [7.099, 3.361, 20.748], [8.267, 9.272, 20.474], [4.554, 0.343, 23.086], [7.452, 9.723, 16.839], [5.665, 9.092, 22.799], [8.458, 3.061, 18.615], [8.387, 5.593, 22.604], [2.038, 6.325, 15.946], [5.202, 1.822, 18.502], [9.774, 7.11, 15.29], [2.159, 2.796, 20.529], [6.553, 4.069, 13.72], [4.834, 10.161, 14.122], [0.372, 4.632, 14.792], [8.338, 9.769, 11.045], [2.798, 10.237, 13.348], [4.821, 9.17, 18.964], [1.627, 3.468, 17.061], [7.156, 7.888, 17.796], [4.562, 7.427, 15.273], [9.704, 4.881, 16.744], [3.311, 7.36, 16.503], [7.67, 1.32, 16.664], [4.353, 3.999, 16.64], [0.24, 2.029, 19.217], [6.679, 3.6, 17.125], [9.072, 1.857, 11.785], [6.566, 6.406, 13.988], [5.208, 8.123, 12.772], [0.603, 10.086, 18.258], [3.039, 2.998, 16.06]]}, "structure_after_r2SCAN": {"cell_angstrom": [10.5, 10.5, 30.0], "elements": "Si Si O O Si O Si O O O O O Si O O O Si O O O O Si O O Si O O O O O Si O O O O O O Si O O Si O O O Si O O O O O O Si O Si O O O Si O Si Si O Si Si Si Si Si O Si O Si O O O O Hf O Hf O O Hf O O Hf Hf Hf O Hf Hf O Hf O O O O O O O O Hf Hf O O O Hf Hf O Hf O O O O O Hf O O Hf Hf O O O Hf O O O O O Hf O O O Hf Hf O O O O Hf Hf Hf O O O O O O Nd O Nd Nd O O O O O O O Mo O O O Nd O Nd O Nd Mo", "tags": "11101100101010010100111100111001100011101110011100100000011110100000011022212222111112112111122221212221221222112112221111211121112221221121212111111111111111111111111", "positions_angstrom": [[8.298, 8.125, 11.182], [9.479, 3.384, 11.601], [9.453, 7.632, 10.142], [8.092, 8.083, 7.85], [0.099, 2.379, 9.095], [5.57, 9.916, 16.189], [3.524, 4.917, 7.876], [3.116, 3.634, 6.931], [1.987, 9.78, 10.659], [4.098, 6.416, 5.384], [4.114, 3.279, 11.427], [0.769, 2.7, 5.955], [1.835, 9.342, 12.256], [2.774, 8.664, 6.354], [2.64, 6.227, 7.517], [7.663, 1.507, 9.744], [5.498, 5.743, 6.016], [0.059, 3.357, 10.372], [1.29, 6.825, 5.428], [4.812, 10.078, 5.948], [4.193, 8.396, 10.337], [4.394, 4.716, 10.706], [2.549, 7.853, 12.328], [4.202, 0.46, 10.94], [6.309, 0.128, 6.142], [5.06, 5.32, 7.522], [7.363, 5.45, 15.94], [4.239, 5.999, 11.689], [3.369, 4.726, 9.459], [6.863, 2.955, 7.585], [2.055, 2.389, 6.911], [5.272, 2.133, 9.446], [0.302, 9.217, 12.718], [10.346, 6.828, 7.769], [1.585, 2.335, 8.469], [8.13, 5.674, 8.863], [9.813, 2.513, 15.882], [8.812, 0.75, 10.559], [7.767, 2.152, 14.162], [6.619, 6.899, 5.96], [8.64, 1.539, 15.412], [10.101, 0.878, 9.555], [7.157, 6.92, 10.93], [3.594, 10.123, 8.383], [2.75, 7.057, 6.123], [8.339, 7.921, 12.788], [5.904, 4.775, 10.135], [5.98, 1.729, 12.244], [6.418, 1.572, 5.383], [9.166, 7.465, 5.528], [9.131, 10.448, 15.216], [3.431, 10.082, 6.776], [10.021, 4.987, 6.018], [7.791, 7.989, 6.243], [2.642, 0.963, 6.413], [6.151, 4.342, 5.409], [6.517, 0.387, 7.727], [6.321, 2.71, 13.59], [8.23, 4.334, 11.118], [3.47, 9.823, 9.986], [4.9, 1.918, 11.01], [9.66, 3.036, 7.938], [7.369, 5.392, 10.271], [9.029, 7.041, 8.689], [10.364, 6.546, 6.158], [6.956, 3.012, 5.952], [6.589, 1.735, 8.612], [8.534, 3.008, 5.556], [9.867, 3.431, 6.363], [10.053, 4.031, 12.909], [4.077, 7.629, 11.795], [7.341, 9.453, 5.69], [5.974, 7.103, 24.354], [8.366, 8.852, 22.347], [3.166, 0.102, 24.302], [10.335, 3.546, 17.806], [5.645, 1.853, 22.543], [9.783, 0.099, 22.832], [5.973, 0.103, 24.354], [3.117, 8.853, 22.345], [9.559, 8.68, 14.158], [9.757, -0.059, 20.679], [9.618, 3.616, 20.757], [8.818, 1.814, 20.082], [5.714, 7.033, 19.023], [7.118, 8.852, 23.932], [2.793, 8.929, 16.687], [5.591, 1.781, 20.239], [4.532, 7.102, 22.828], [5.186, 2.18, 14.634], [3.424, 8.973, 20.233], [9.142, 5.54, 18.716], [4.47, 0.157, 20.811], [5.645, 5.352, 22.542], [3.116, 1.854, 22.345], [0.724, 0.099, 24.358], [3.116, 5.356, 22.345], [3.944, 6.49, 17.878], [8.414, 3.603, 24.306], [7.917, 5.027, 20.234], [1.869, 5.35, 23.932], [5.973, 3.604, 24.356], [0.394, 8.851, 22.544], [8.752, 9.905, 18.359], [7.119, 5.352, 23.933], [1.869, 1.85, 23.932], [1.691, 8.188, 19.599], [7.118, 1.851, 23.933], [0.724, 3.6, 24.36], [3.164, 3.602, 24.3], [7.206, 0.353, 20.258], [3.288, 1.051, 15.954], [8.366, 1.853, 22.348], [0.434, 6.577, 19.27], [7.899, 8.179, 15.419], [3.166, 7.103, 24.304], [9.782, 7.1, 22.833], [4.533, 3.603, 22.828], [2.685, 0.216, 18.97], [1.17, 4.634, 19.088], [7.183, 7.157, 20.408], [8.828, 6.6, 16.704], [0.394, 5.35, 22.546], [10.358, 7.689, 17.731], [2.714, 3.5, 14.147], [9.748, 7.318, 20.664], [0.393, 1.851, 22.547], [4.163, 0.056, 17.556], [4.437, 7.282, 20.636], [4.274, 3.236, 20.627], [0.726, 7.1, 24.357], [1.87, 8.849, 23.931], [9.782, 3.6, 22.833], [6.387, 5.138, 18.851], [8.415, 7.103, 24.307], [8.415, 0.101, 24.305], [7.097, 3.11, 20.428], [8.215, 9.02, 20.216], [4.533, 0.104, 22.829], [7.487, 9.656, 16.751], [5.644, 8.853, 22.542], [8.504, 2.949, 18.372], [8.366, 5.354, 22.347], [2.247, 6.275, 15.597], [5.206, 1.64, 18.269], [10.094, 7.0, 14.921], [2.032, 2.809, 20.329], [6.308, 4.284, 13.344], [4.672, 10.382, 14.017], [0.675, 4.737, 14.624], [8.255, 9.754, 10.947], [2.642, 10.296, 13.262], [4.809, 8.968, 18.683], [1.771, 3.247, 16.633], [7.239, 7.872, 17.86], [4.829, 7.305, 15.318], [10.094, 5.04, 16.52], [3.434, 7.257, 16.374], [7.513, 1.273, 16.553], [4.386, 4.016, 16.448], [0.287, 1.821, 18.988], [6.589, 3.518, 17.1], [9.077, 1.778, 11.792], [6.569, 6.46, 13.936], [5.164, 8.243, 12.827], [0.597, 9.928, 18.39], [3.26, 2.895, 15.685]]}, "notes_on_the_results": {"known_limit": "Where our DFT code holds a lanthanide's 4f shell in the core, it uses pslibrary's PAW files with an added f projector. That projector was set by agreement with VASP, so a repeat in VASP isn't wholly independent. "}, "run_times": ["melt and quench of 2 cells with the learned potential PET-MAD, 64 runs (167 atoms): 3,159 to 6,174 s each on 4 vCPUs (AMD EPYC).", "r²SCAN relaxation in our DFT code, 128 runs (167 atoms): 173 to 892 s each on 16 vCPUs (AMD EPYC, Intel Xeon).", "HSE06 single point in our DFT code, 4 runs (167 atoms): 528 to 905 s each on 16 vCPUs (AMD EPYC)."]}